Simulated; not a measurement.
{"formula": "Mg(ClO4)2·2H2O", "space_group": "C2/m", "property": "electronic permittivity and Born charges", "method": {"name": "HSE06 perturbation theory, with the ions held, on the structure from r²SCAN+rVV10", "program": "dft", "known_error": "In our tests of HSE06 on 19 crystals without moments, the electronic permittivity was typically 2% from the measured one, and at worst 35% too low, but no tested crystal was molecular or hydrogen-bonded."}, "notes": ["The indices and the reflectance, at normal incidence, hold well below the gap and above the vibrations, and the polarisability is by Clausius and Mossotti's relation. A single permittivity is a mean over directions, and the single index and the reflectance follow from the mean electronic permittivity. The principal indices are listed lowest first, and the birefringence is their spread.", "Tensors have x along a and y in the plane of a and b, and a Born tensor is that of the atom at its site's listed position, with a row for each direction of the field. An element's sites are numbered in the structure's order.", "The remaining notes are on the crystal's structure and ground state.", "The gap in r²SCAN+rVV10 is typically 20 to 30% too narrow, by our tests."], "caution": "Some of these results are doubtful; see the notes after them.", "values": {"electronic_permittivity": 2.21, "refractive_index": 1.49, "principal_refractive_indices": [1.479, 1.487, 1.497], "birefringence": 0.018, "reflectance_below_the_gap": 0.038, "electronic_polarisability_Å3_per_formula_unit": 12.5, "electronic_permittivity_tensor": [[2.19, 0, 0], [0, 2.24, 0], [0, 0, 2.21]], "born_charges_e": [{"site": "Mg", "mean": 2.29, "tensor": [[2.07, 0, 0.42], [0, 2.7, 0], [0.03, 0, 2.09]]}, {"site": "H", "mean": 0.52, "tensor": [[0.46, -0.02, -0.02], [0.01, 0.56, -0.04], [-0.06, -0.05, 0.54]]}, {"site": "Cl", "mean": 3.34, "tensor": [[3.25, 0, -0.08], [0, 3.38, 0], [0.23, 0, 3.38]]}, {"site": "O1", "mean": -0.94, "tensor": [[-0.97, 0, 0.05], [0, -1.02, 0], [0.09, 0, -0.84]]}, {"site": "O2", "mean": -1.08, "tensor": [[-1.3, 0, 0.54], [0, -0.72, 0], [0.47, 0, -1.2]]}, {"site": "O3", "mean": -1.06, "tensor": [[-0.78, 0, -0.29], [0, -0.75, 0], [-0.31, 0, -1.65]]}, {"site": "O4", "mean": -1.22, "tensor": [[-1.08, -0.58, -0.19], [-0.6, -1.68, -0.32], [-0.19, -0.29, -0.91]]}]}, "structure": {"cell": {"a": 13.952, "b": 5.232, "c": 5.235, "beta": 108.27}, "sites": [["Mg", "2a", 0, 0, 0], ["H", "8j", 0.1539, 0.1484, 0.8249], ["Cl", "4i", 0.3754, 0, 0.6743], ["O", "4i", 0.1207, 0, 0.8675], ["O", "4i", 0.3244, 0, 0.8736], ["O", "4i", 0.3062, 0, 0.4061], ["O", "8j", 0.0598, 0.2756, 0.2922]], "relaxed_in": "r²SCAN+rVV10", "starting_structure": "a calculated one from the Materials Project"}, "ground_state": {"method": "r²SCAN+rVV10", "program": "dft", "energy_above_hull_meV_per_atom": 47, "magnetic_order": "none"}, "notes_on_the_results": {"notes": ["The structure's stability wasn't tested in HSE06. In r²SCAN+rVV10 a vibration at Γ is imaginary, at 56i cm⁻¹."]}, "run_times": {"this_property": ["HSE06 single point (17 atoms, 15 k-points): 8 s on 16 vCPUs (Intel Xeon).", "HSE06 DFPT permittivity and Born charges with their ground state (17 atoms, 15 k-points, further k-points of its own for the field's response): 53 s on 16 vCPUs (Intel Xeon).", "Together these used 16 vCPU-minutes."]}}